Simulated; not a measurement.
{"formula": "Bi2O2Se", "space_group": "I4/mmm", "property": "relaxed structure and ground state", "method": {"name": "r²SCAN+D3", "program": "dft", "in_general": "The crystal is relaxed with density functional theory in a plane-wave PAW code, using r²SCAN+D3, with spin. That is r²SCAN, a meta-GGA functional, with the D3(BJ) correction for dispersion forces. DFT starts from a learned potential's guess (PET-MAD or PET-OMat) where that lies near the starting structure, and from the starting structure too where the guess goes far. A few collinear magnetic orders are tried wherever a moment survives, and the relaxation keeps the starting symmetry unless such an order lowers it. All this is at 0 K, for perfectly ordered crystals, without zero-point energy, spin–orbit coupling or a Hubbard U. D3 adds an attraction between pairs of atoms, whose strength goes by their elements and their numbers of neighbours. It is used with Becke–Johnson damping and without its three-body term. D4 has one, but its pair terms differ too, since they depend on charges and have other fitted numbers. In the binding between layers, chains or molecules, that difference outweighed the triples in about half of 38 crystals that we compared. For some elements the pairs' strength can change abruptly with the number of neighbours, which put steps of up to 75 meV per atom in the energies of their measured crystals as we scaled the cells. Such steps turned up with Cr, Mn, Fe, Co, Ni, Ge, Mo, Tc, Ru, Pd, In, Sn, W, Re, Tl and Pb, though seldom with some of them.", "caveats": ["Spin–orbit coupling, which is left out, may narrow or close this gap. In our tests on 266 insulators with bismuth, pooled over methods from PBE and r²SCAN to hybrids and G₀W₀, it took 0.45 eV off the gap in the median, and up to 1.7."]}, "values": {"volume_Å3_per_atom": 18.31, "density_g_per_cm3": 9.59, "formation_energy_eV_per_atom": -1.097, "band_gap_eV": 0.89, "least_direct_gap_eV": 1.87, "magnetic_order": "none"}, "structure": {"cell": {"a": 3.876, "c": 12.19}, "sites": [["Bi", "4e", 0, 0, 0.3532], ["O", "4d", 0, 0.5, 0.25], ["Se", "2a", 0, 0, 0]], "relaxed_in": "r²SCAN+D3", "starting_structure": "a calculated one from the Materials Project", "before_relaxation": {"space_group": "I4/mmm", "cell": {"a": 3.891, "c": 12.249}, "sites": [["Bi", "4e", 0, 0, 0.3527], ["O", "4d", 0, 0.5, 0.25], ["Se", "2a", 0, 0, 0]]}}, "notes_on_the_results": {"notes": ["Relaxed Bi₂O₂Se: space group I4/mmm, 5 atoms in the primitive cell, 18.31 Å³ per atom, 9.59 g/cm³", "Neighbours: Bi has 4 O at 2.31 Å and 4 Se at 3.27 Å. O has 4 Bi at 2.31 Å. Se has 8 Bi at 3.27 Å. The shortest Bi–Bi distance is 3.58 Å.", "Formation energy: −1.097 eV per atom, from rhombohedral Bi (space group R-3m), O₂ molecules and trigonal Se (space group P3_121).", "Magnetism: no moments survive from a start with parallel spins.", "Band gap (r²SCAN+D3): 0.89 eV, indirect, from a point near k = (0.52, 0, 0.12) to Γ. The least direct gap is 1.87 eV, at Γ. Spin–orbit coupling, which is left out, may narrow or close this gap. In our tests on 266 insulators with bismuth, pooled over methods from PBE and r²SCAN to hybrids and G₀W₀, it took 0.45 eV off the gap in the median, and up to 1.7. Here k is in the reciprocal axes of the conventional cell."]}, "run_times": {"this_calculation": ["r²SCAN+D3 single point (5 atoms, 100 k-points, spin-polarised): 4 s on 4 vCPUs (AMD EPYC).", "r²SCAN+D3 relaxation, 2 runs (5 atoms): 5 s (400 k-points, 2 steps) and 26 s (243 k-points, 6 steps) on 4 vCPUs.", "r²SCAN+D3 single point with band energies, 3 runs (5 atoms, 243 k-points): from 2 s (bands at 19 k-points) to 4 s (bands at 129 k-points) on 4 vCPUs (AMD EPYC), summing to 8 s.", "s-dftd3, D3 dispersion energies at several volumes (5 atoms): 1 s on 4 vCPUs (AMD EPYC).", "Together these used 2.9 vCPU-minutes."]}}